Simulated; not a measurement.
{"formula": "C5H5BrN2", "space_group": "P2_1/c", "property": "band gap", "method": {"name": "HSE06, without phonons or spin–orbit coupling, but for the values that name the coupling", "program": "dft", "known_error": "In our tests on crystals of molecules or rare-gas atoms, HSE06's gap was 2 to 4.6 eV narrower than our G₀W₀'s and 3.8 narrower than one measured band gap, though 0.3 above one edge of absorption."}, "notes": ["HSE06's band edges were sought on its k-mesh, at points where the ground state's bands lie at or near their edges, and where its own levels pointed to a narrower gap. So a place that symmetry doesn't fix is usually taken from those bands, and is only rough.", "Coordinates of k are in the reciprocal axes of the conventional cell."], "caution": "The crystal's structure or ground state is in some doubt; see the notes after the results.", "values": {"band_gap_eV": 4.14, "gap_type": "indirect, but nearly direct", "valence_top_at": "near k = (0, 0.29, 0)", "conduction_bottom_at": "zone-boundary point k = (0, 0.5, 0)", "least_direct_gap_eV": 4.16, "least_direct_gap_at": "near k = (0, 0.46, 0)", "band_gap_with_spin_orbit_eV": 4.14}, "structure": {"cell": {"a": 12.07, "b": 3.884, "c": 12.743, "beta": 109.43}, "sites": [["C", "4e", 0.1392, 0.1868, 0.3363], ["C", "4e", 0.1813, 0.5746, 0.0086], ["C", "4e", 0.2514, 0.1366, 0.3328], ["C", "4e", 0.297, 0.6371, 0.0095], ["C", "4e", 0.3317, 0.5357, 0.9219], ["H", "4e", 0.0566, 0.6405, 0.0842], ["H", "4e", 0.0733, 0.1828, 0.7682], ["H", "4e", 0.1943, 0.6856, 0.6544], ["H", "4e", 0.2766, 0.235, 0.2645], ["H", "4e", 0.4201, 0.5873, 0.9226], ["N", "4e", 0.1042, 0.0832, 0.4201], ["N", "4e", 0.1444, 0.6578, 0.0942], ["Br", "4e", 0.4071, 0.6493, 0.6359]], "relaxed_in": "r²SCAN+rVV10", "starting_structure": "a measured one from the Crystallography Open Database"}, "ground_state": {"method": "r²SCAN+rVV10", "program": "dft", "energy_above_hull_meV_per_atom": 279, "band_gap_eV": 3.32, "magnetic_order": "none"}, "notes_on_the_results": {"notes": ["Spin–orbit coupling doesn't change the gap in r²SCAN on this structure, and so is taken not to change HSE06's.", "The remaining notes are on the crystal's structure and ground state.", "Learned potentials relaxed some other structures of this formula and put them higher, and DFT didn't calculate them, so one may still be lower."]}, "run_times": {"this_property": ["HSE06 single point with band energies (52 atoms, 15 k-points, bands at 9 k-points): 31 s on 16 vCPUs (AMD EPYC).", "r²SCAN single point, 2 runs (52 atoms): 5 s (18 k-points) and 11 s (72 k-points) on 16 vCPUs (AMD EPYC).", "r²SCAN single point with band energies, 3 runs (52 atoms, 18 k-points): from 5 s (bands at 9 k-points) to 13 s (bands at 51 k-points) on 16 vCPUs (AMD EPYC), summing to 30 s.", "r²SCAN+SOC single point with band energies (52 atoms, 18 k-points, with a search for the band edges over many further k-points): 22 s on 16 vCPUs (AMD EPYC).", "Together these used 26 vCPU-minutes.", "Of these, the runs added for a study of the band edges with spin–orbit coupling (methods run: r²SCAN, r²SCAN+SOC) used 18 vCPU-minutes.", "A calculation may also rest on runs that weren't added for it."]}}